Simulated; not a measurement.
{"film": "amorphous In–Ga–Zn oxide (In:Ga:Zn = 2:2:1)", "defect": "one added H", "series": "Added H atoms in amorphous In–Ga–Zn oxide (In:Ga:Zn = 2:2:1), from site to site", "method": "Plane-wave PAW DFT in our DFT code, at the one k-point (¼, ¼, ¼) and at the film's own fixed lattice. r²SCAN found the structures, with the middle of a smooth cutoff at 330 eV in the searches and then at 540 eV. HSE06, DD-PBE0 and HISS are single points at those structures, at 510 eV. DD-PBE0 has 1/ε∞ = 0.278 of exact exchange, by the film's calculated ε∞, and HISS is a double range-separated hybrid. An even number of electrons was relaxed without spin, and then tested for a lower magnetic state in r²SCAN, but in the hybrids only at saddles with a narrow gap. \"HSE06, relaxed\" is no single point, but has each structure converged again in HSE06. At each charge DFT relaxed starting structures about the site, and for a full shell that stayed there a learned potential proposed more. The lowest form at the site was taken, which needn't be the lowest in the cell. Where hops were searched, it then settled, step by step, into any lower minimum that it reaches with its electrons kept, either over less than 0.2 eV or, if that minimum is no hop away, by a way no higher than its lowest hop. Values are for the settled form unless they say otherwise. H was searched throughout one sphere, of radius 3.5 Å about an O, so its forms lie at different places. At +1 it's a hydroxyl. At −1 it was searched as H⁻ on metal, and separately as a hydroxyl beside two electrons that metals trap within 4.2 Å of the H, and a level takes the lower of those in each method unless it says otherwise. That second search mostly began by drawing two metals together as the O between them made way. It had no learned potential, hops or settling, so how fast its form arises is unknown, and charge 0 wasn't started from it. A hop moves an O or H by over 1.5 Å to another site, or changes what an H is bonded to. It keeps any trapped electrons at every minimum and saddle on its way, and in r²SCAN has a barrier back of at least 0.15 eV. Its barrier is r²SCAN's highest saddle over the start, with no zero-point energy or correction for images. Where it has several, those within 0.1 eV of that one were tested too, and some lower ones, as where its prefactor is large. Its rate adds the waiting time over any of them that lengthens the wait by a quarter or more in some method. An untested one may still be the slowest. A rate is along that one way, and counts no time in any minimum but the start. A hop's end may fall further. A single hop may be undone, so these aren't the activation energies of diffusion. Climbing-image nudged elastic bands (NEBs) ran towards the likeliest neighbouring minima. A saddle was sought at each hump, and any that converged was relaxed down both sides, until saddles, or NEBs with no hump, joined the two ends, or a few rounds had run. The lowest hops found are given, with each sort of end in turn. Rates are from harmonic transition-state theory with quantum modes and no thermal expansion, times Skodje and Truhlar's tunnelling factor for a parabolic barrier. A prefactor is one saddle's rate divided by exp(−barrier/kT), so it includes the zero-point energy, which the barrier leaves out. Every method's rate has r²SCAN's prefactor, in which any other mode within 15 cm⁻¹ of zero counts as 15. The modes are the whole cell's, at the lower cutoff. Structures and charges are r²SCAN's. In, Ga and Zn count as bonded to O within 2.65, 2.35 and 2.5 Å, and to H within 2.45, 2.2 and 2.25. A bond to O is broken or made if it passes that by 0.15 Å on both sides. Coordinates are in Å from the O, the vacant site, the H or the middle of two H.", "film's_making": "The film is modelled by 8 cubic, periodic and stoichiometric cells of 168 atoms, with no surface and no hydrogen of their own. A learned potential cooled each from a melt, at 10 K/ps from 1,900 to 700 K, at no pressure. r²SCAN relaxed the cells to zero pressure, though a cube keeps a shear stress of about 1 GPa, and aged them: it put a vacancy (neutral, and +2) or a proton at each O, or a hydride beside each metal atom, relaxed, undid that and relaxed again, and kept any form that was over 0.04 eV lower with no O–O or metal–metal bond. A wider search can still find lower ones. A sputtered or ALD film isn't made so, and its structure may differ.", "known_errors": "At 34 sites r²SCAN's search was repeated with twice the effort and another seed. Of their 50 lowest barriers, 37 stayed within 0.05 eV. The rest moved by a median of 24%, and three several-fold, mostly as the defect began in another form. At the full cutoff and with opposite finite differences, 12 hops' r²SCAN prefactors moved by 0.08 of a decade (root mean square; 20%), but the harmonic approximation itself wasn't tested. Converged again in cells eight times as large, in r²SCAN at the lower cutoff, 61 barriers moved by 0.10 eV (root mean square; 12% of their mean), and most where the defect rearranges the film widely. Nine more had saddles whose filled level lay over r²SCAN's conduction edge or within 0.3 eV of it, and at least four of those ionised. Even with their electrons kept at the defect, the nine fell by 25% on average (17% in HSE06 at those structures), and two by over 75%. At the same structures, 31 r²SCAN barriers differed in VASP by 0.05 eV (root mean square; 6%). Against the RPA at the same structures, 36 barriers of defects with H were on average 12% lower in r²SCAN, and 7 to 8% in HSE06 and DD-PBE0, while HISS's scattered by 12%. For 24 of bare vacancies, the root mean square difference was 5% in HSE06 and DD-PBE0, 10% in r²SCAN and 14% in HISS. ", "lab_check": "We found no measurement of single hops in a film, or of H⁻'s, so only H⁺'s long-range diffusion was tested. For H⁺ in crystalline In₂O₃, HSE06's diffusivity at 450 °C was 6 times the measured one, within our bar of 30 times, but its activation energy was 44% (0.21 eV) too high, which misses our bar of 25%. In amorphous InGaZnO₄, HSE06's diffusivity (a geometric mean of eight cells) was off from four measured ones by a factor of 12 (from the logarithms' root mean square), within the bar of 30, being about 12 times too low at 100 °C and 19 times too high at 400. Its activation energy was 54% (0.44 eV) over the slope through those four, which misses the bar of 25%, and the other methods' were 46 to 68% over. The search was widened after the first comparison, in which HSE06 had a factor of 14 and 61%. The four are from one study, by way of a later paper's figure, of films rich in H whose ratio we took to be 1:1:1, and don't lie on one line: deuterium's slope up to 200 °C is 0.89 eV, and H's from 300 °C is 1.29. In crystalline ZnO, where we set no bar as measured slopes disagree, HSE06's diffusivity at 300 °C was about 85 times two measured ones, which traps may lower. Models of films' anneals and transistors' drift that were built on like calculations have missed their tests against measurements.", "cell": {"atoms": "In28 Ga28 Zn14 O98", "side_Å": 12.9, "film's_density_g/cm³": 5.88}, "site": "cell 2, site 139, an O that was chosen at random, apart from its cell's others", "charges": [{"charge": "+1", "start": {"hydrogen_is": "a hydroxyl", "hydrogen": [{"nearest_O_Å": 1.01, "next_O_Å": 1.56, "between_those_O_Å": 2.56, "nearest_O's_metals": "Zn at 1.99 Å (4 O), In at 2.17 Å (5 O), In at 2.59 Å (6 O)", "Bader_charge_e": 0.63}]}, "search": "18 relaxations at neighbouring places, 39 NEBs and 42 saddles", "hops": [{"hop": "the proton moves to another O", "saddles_on_the_way": 1, "at_the_highest": "H turns on its O", "H_moves_Å": [3.03], "film's_change": {"furthest_move": "In by 0.79 Å", "move_over_0.5_Å": "1 In, 1 Zn and 3 O", "bonds_broken": "1 In–O, 1 Ga–O and 1 Zn–O", "bonds_made": "1 In–O and 1 Zn–O"}, "saddle": {"its_unstable_mode_moves_most": "H", "hydrogen": [{"nearest_O_Å": 0.954, "next_O_Å": 2.56, "between_those_O_Å": 2.69, "nearest_O's_metals": "Zn at 1.90 Å (4 O), In at 2.08 Å (5 O)", "Bader_charge_e": 0.54}], "atoms_within_3.5_Å_of_the_moving_H_xyz": "H 0.00 0.00 0.00; O -0.78 -0.54 0.07; In 2.28 0.94 0.48; O -0.03 0.21 2.55; Zn -0.88 -2.43 -0.13; In -2.38 0.14 -1.07; Ga 0.52 2.27 -1.36; O 0.94 2.52 0.46; O -1.09 1.60 -1.97; O 1.92 1.08 -1.68; O 2.71 -1.10 0.29; O -0.05 -0.85 -3.04; Zn -0.09 -1.72 3.04", "imaginary_wavenumber_cm⁻¹": 519}, "end": {"hydrogen_is": "a hydroxyl", "hydrogen": [{"nearest_O_Å": 1.035, "next_O_Å": 1.52, "between_those_O_Å": 2.55, "nearest_O's_metals": "In at 2.18 Å (6 O), In at 2.19 Å (6 O), In at 2.22 Å (5 O)", "Bader_charge_e": 0.62}]}, "end_over_the_start_eV": {"r²SCAN": 0.41, "HSE06": 0.48, "DD-PBE0": 0.49, "HISS": 0.56, "HSE06, relaxed": 0.47}, "barrier_eV": {"r²SCAN": 0.93, "HSE06": 0.9, "DD-PBE0": 0.88, "HISS": 0.85, "HSE06, relaxed": 0.9}, "barrier's_range_across_methods": {"eV": 0.08, "percent_of_their_mean": 9}, "zero-point_change_eV": 0.0, "rates": {"100 °C": {"prefactor_THz": 5.0, "log10_of_the_rate_per_second": {"r²SCAN": 0.2, "HSE06": 0.6, "DD-PBE0": 0.8, "HISS": 1.3, "HSE06, relaxed": 0.6}, "range_in_decades": 1.1, "H's_rate_over_D's": 1.4}, "250 °C": {"prefactor_THz": 5.5, "log10_of_the_rate_per_second": {"r²SCAN": 3.8, "HSE06": 4.1, "DD-PBE0": 4.2, "HISS": 4.6, "HSE06, relaxed": 4.1}, "range_in_decades": 0.8, "H's_rate_over_D's": 1.3}, "400 °C": {"prefactor_THz": 6.2, "log10_of_the_rate_per_second": {"r²SCAN": 5.9, "HSE06": 6.1, "DD-PBE0": 6.2, "HISS": 6.5, "HSE06, relaxed": 6.1}, "range_in_decades": 0.6, "H's_rate_over_D's": 1.3}}}, {"hop": "the proton moves to another O", "saddles_on_the_way": 1, "H_moves_Å": [2.67], "film's_change": {"furthest_move": "In by 0.50 Å", "bonds_broken": "1 In–O", "bonds_made": "1 In–O"}, "saddle": {"its_unstable_mode_moves_most": "H", "hydrogen": [{"nearest_O_Å": 1.156, "next_O_Å": 1.32, "between_those_O_Å": 2.45, "nearest_O's_metals": "Ga at 1.93 Å (4 O), Zn at 2.09 Å (4 O), In at 2.25 Å (6 O)", "Bader_charge_e": 0.62}], "atoms_within_3.5_Å_of_the_moving_H_xyz": "H 0.00 0.00 0.00; O 0.66 0.59 -0.74; O -0.40 -0.85 0.93; In 1.78 -1.35 -0.91; Zn 1.51 2.10 0.43; Ga -1.90 -0.37 1.85; O -0.04 -2.35 -1.37; Ga 0.52 0.53 -2.66; O 1.40 1.17 2.20; In 1.09 -0.93 2.50; O -2.10 1.45 1.61; O -1.66 2.31 -1.30; O 2.65 -1.54 1.23; In -1.89 -1.68 -2.14; Ga -1.64 2.88 0.42; O -0.08 3.14 1.32; O -1.07 -0.17 -3.27", "imaginary_wavenumber_cm⁻¹": 679}, "end": {"hydrogen_is": "a hydroxyl", "hydrogen": [{"nearest_O_Å": 0.976, "next_O_Å": 2.2, "between_those_O_Å": 3.06, "nearest_O's_metals": "Ga at 1.97 Å (4 O), Zn at 2.20 Å (4 O), In at 2.28 Å (6 O)", "Bader_charge_e": 0.6}]}, "end_over_the_start_eV": {"r²SCAN": 0.72, "HSE06": 0.8, "DD-PBE0": 0.81, "HISS": 0.88, "HSE06, relaxed": 0.8}, "barrier_eV": {"r²SCAN": 0.99, "HSE06": 1.05, "DD-PBE0": 1.08, "HISS": 1.19, "HSE06, relaxed": 1.04}, "barrier's_range_across_methods": {"eV": 0.2, "percent_of_their_mean": 19}, "zero-point_change_eV": -0.13, "rates": {"100 °C": {"prefactor_THz": 1300.0, "log10_of_the_rate_per_second": {"r²SCAN": 1.8, "HSE06": 1.0, "DD-PBE0": 0.6, "HISS": -0.9, "HSE06, relaxed": 1.1}, "range_in_decades": 2.7, "H's_rate_over_D's": 3.4}, "250 °C": {"prefactor_THz": 470.0, "log10_of_the_rate_per_second": {"r²SCAN": 5.2, "HSE06": 4.6, "DD-PBE0": 4.3, "HISS": 3.2, "HSE06, relaxed": 4.6}, "range_in_decades": 1.9, "H's_rate_over_D's": 2.4}, "400 °C": {"prefactor_THz": 280.0, "log10_of_the_rate_per_second": {"r²SCAN": 7.1, "HSE06": 6.6, "DD-PBE0": 6.4, "HISS": 5.6, "HSE06, relaxed": 6.7}, "range_in_decades": 1.5, "H's_rate_over_D's": 2.0}}}, {"hop": "the proton moves to another O", "saddles_on_the_way": 4, "at_the_highest": "H turns on its O", "H_moves_Å": [3.67], "film's_change": {"furthest_move": "In by 1.14 Å", "move_over_0.5_Å": "1 In and 1 Zn", "bonds_broken": "2 In–O and 1 Zn–O", "bonds_made": "1 In–O and 1 Zn–O"}, "saddle": {"its_unstable_mode_moves_most": "H", "hydrogen": [{"nearest_O_Å": 0.975, "next_O_Å": 2.26, "between_those_O_Å": 3.1, "nearest_O's_metals": "Ga at 1.92 Å (4 O), In at 2.21 Å (5 O)", "Bader_charge_e": 0.57}], "atoms_within_3.5_Å_of_the_moving_H_xyz": "H 0.00 0.00 0.00; O 0.32 0.76 -0.52; O -1.76 -0.73 1.23; Ga -0.95 2.08 0.05; O 1.11 -1.22 1.65; In 0.37 -0.62 -2.24; In -0.32 0.20 2.40; O -1.62 -1.06 -1.74; O 0.54 -2.50 -1.10; O -0.64 2.17 1.86; O -2.58 1.45 -0.55; Ga 1.11 -2.76 0.63", "imaginary_wavenumber_cm⁻¹": 260}, "end": {"hydrogen_is": "a hydroxyl", "hydrogen": [{"nearest_O_Å": 0.978, "next_O_Å": 2.0, "between_those_O_Å": 2.95, "nearest_O's_metals": "Ga at 1.93 Å (4 O), In at 2.19 Å (5 O)", "Bader_charge_e": 0.6}]}, "end_over_the_start_eV": {"r²SCAN": 0.9, "HSE06": 0.9, "DD-PBE0": 0.9, "HISS": 0.9, "HSE06, relaxed": 0.91}, "barrier_eV": {"r²SCAN": 1.1, "HSE06": 1.14, "DD-PBE0": 1.14, "HISS": 1.18, "HSE06, relaxed": 1.14}, "barrier's_range_across_methods": {"eV": 0.08, "percent_of_their_mean": 7}, "zero-point_change_eV": -0.01, "other_saddles_that_slow_it": [{"over_r²SCAN's_highest_eV": {"r²SCAN": -0.01, "HSE06": 0.07, "DD-PBE0": 0.09, "HISS": 0.19}, "imaginary_wavenumber_cm⁻¹": 73, "zero-point_change_eV": -0.05, "prefactor_THz": {"100 °C": 15.0, "250 °C": 13.0, "400 °C": 12.0}}, {"over_r²SCAN's_highest_eV": {"r²SCAN": -0.01, "HSE06": 0.07, "DD-PBE0": 0.1, "HISS": 0.21}, "imaginary_wavenumber_cm⁻¹": 732, "zero-point_change_eV": -0.15, "prefactor_THz": {"100 °C": 1200.0, "250 °C": 450.0, "400 °C": 280.0}}], "rates": {"100 °C": {"prefactor_THz": 2.6, "log10_of_the_rate_per_second": {"r²SCAN": -2.5, "HSE06": -3.4, "DD-PBE0": -3.6, "HISS": -5.4, "HSE06, relaxed": -3.5}, "range_in_decades": 2.9, "H's_rate_over_D's": 1.0}, "250 °C": {"prefactor_THz": 2.8, "log10_of_the_rate_per_second": {"r²SCAN": 1.8, "HSE06": 1.2, "DD-PBE0": 1.0, "HISS": -0.1, "HSE06, relaxed": 1.1}, "range_in_decades": 1.9, "H's_rate_over_D's": 1.0}, "400 °C": {"prefactor_THz": 3.1, "log10_of_the_rate_per_second": {"r²SCAN": 4.2, "HSE06": 3.7, "DD-PBE0": 3.6, "HISS": 2.7, "HSE06, relaxed": 3.6}, "range_in_decades": 1.4, "H's_rate_over_D's": 1.1}}, "notes": ["Its rates, and H's over D's (in r²SCAN), count the other saddles given too, while the barrier and the prefactor beside them are those of r²SCAN's highest alone. A height over it is from single points at both saddles, as the search left them, with spin tested only at a narrow gap. Relaxed HSE06 takes HSE06's."]}]}, {"charge": "−1", "start": {"hydrogen_is": "H on metal", "hydrogen": [{"nearest_O_Å": 2.358, "its_metals": "In at 1.98 Å (4 O), Ga at 2.11 Å (4 O), In at 2.17 Å (6 O)", "Bader_charge_e": -0.5}]}, "search": "22 relaxations at neighbouring places, 12 NEBs and 21 saddles", "ionising": "It can give electrons to the conduction band, as it becomes a hydroxyl. In r²SCAN the lowest such way found has its top 1.16 eV over the start. That is only an upper bound, and has no rate, since the band lies well over its true edge at this k-point.", "hops": [{"hop": "H moves among the metals", "saddles_on_the_way": 1, "H_moves_Å": [2.61], "film's_change": {"furthest_move": "O by 1.12 Å", "move_over_0.5_Å": "1 O", "bonds_broken": "1 In–O", "bonds_made": "1 In–O and 1 Ga–O"}, "saddle": {"its_unstable_mode_moves_most": "O", "hydrogen": [{"nearest_O_Å": 2.239, "its_metals": "In at 1.76 Å (3 O), In at 2.11 Å (6 O)", "Bader_charge_e": -0.41}], "moving_O's_metals": "In at 2.05 Å (6 O), In at 2.07 Å (6 O), In at 2.48 Å (6 O)", "atoms_within_3.5_Å_of_the_moving_O_xyz": "O 0.00 0.00 0.00; In 0.76 -1.88 -0.26; In -0.35 1.75 -1.04; In -1.26 1.12 1.82; Ga -2.36 -1.01 0.04; O -2.43 0.88 -0.08; H 1.65 2.16 -0.51; O 0.45 0.47 2.79; O -0.25 2.73 0.96; In 2.77 0.88 -0.06; O -1.33 -2.58 -0.35; O 0.39 -1.47 -2.50; O 2.66 -1.10 0.61; O -1.96 -0.96 2.04; Zn -0.08 -1.34 2.86; O 0.40 -2.89 1.70; O 1.20 1.71 -2.66; O -1.43 1.06 -3.00", "imaginary_wavenumber_cm⁻¹": 126}, "end": {"hydrogen_is": "H on metal", "hydrogen": [{"nearest_O_Å": 2.309, "its_metals": "In at 1.72 Å (3 O), In at 2.36 Å (6 O)", "Bader_charge_e": -0.34}]}, "end_over_the_start_eV": {"r²SCAN": 0.05, "HSE06": 0.02, "DD-PBE0": 0.01, "HISS": -0.02}, "barrier_eV": {"r²SCAN": 0.3, "HSE06": 0.3, "DD-PBE0": 0.29, "HISS": 0.27, "HSE06, relaxed": 0.3}, "barrier's_range_across_methods": {"eV": 0.03, "percent_of_their_mean": 9}, "zero-point_change_eV": 0.02, "rates": {"100 °C": {"prefactor_THz": 1.2, "log10_of_the_rate_per_second": {"r²SCAN": 8.0, "HSE06": 8.1, "DD-PBE0": 8.1, "HISS": 8.4, "HSE06, relaxed": 8.0}, "range_in_decades": 0.4, "H's_rate_over_D's": 0.8}, "250 °C": {"prefactor_THz": 1.4, "log10_of_the_rate_per_second": {"r²SCAN": 9.3, "HSE06": 9.3, "DD-PBE0": 9.3, "HISS": 9.5, "HSE06, relaxed": 9.3}, "range_in_decades": 0.3, "H's_rate_over_D's": 0.9}, "400 °C": {"prefactor_THz": 1.5, "log10_of_the_rate_per_second": {"r²SCAN": 9.9, "HSE06": 10.0, "DD-PBE0": 10.0, "HISS": 10.1, "HSE06, relaxed": 9.9}, "range_in_decades": 0.2, "H's_rate_over_D's": 0.9}}, "notes": ["At the end, relaxing in HSE06 led to another structure, with a move of 1.1 Å, so that has no value."]}]}], "note_on_the_runs": "A run of rough relaxations has up to four, with the time of all and the steps of the longest.", "run_times": ["rough r²SCAN relaxations of a search, in our DFT code, 12 runs (169 atoms): 85 to 629 s each on 8 vCPUs (AMD EPYC).", "rough r²SCAN bands, with their saddles and descents, in our DFT code, 51 runs (169 atoms): 161 to 3,014 s each on 8 vCPUs (AMD EPYC, Intel Xeon).", "r²SCAN saddle search and single point, in our DFT code, 5 runs (169 atoms): 202 to 681 s each on 8 vCPUs (AMD EPYC).", "single points in HSE06, DD-PBE0, HISS, with the search for lower states, in our DFT code, 8 runs (169 atoms): 38 to 63 s each on one H200.", "HSE06 saddle search and single point, in our DFT code, 4 runs (169 atoms): 30 to 44 s each on one H200.", "r²SCAN relaxation and single point, in our DFT code, 4 runs (169 atoms): 212 to 254 s each on 8 vCPUs (AMD EPYC, Intel Xeon).", "HSE06 relaxation and single point, in our DFT code, 4 runs (169 atoms): 24 to 34 s each on one H200.", "the whole cell's rough r²SCAN force constants, by finite differences, in our DFT code, 6 runs (169 atoms): 160 to 220 s each on one H200.", "the whole cell's rough r²SCAN force constants, by finite differences, in our DFT code, 2 runs (169 atoms): 183 to 193 s each on one H100.", "single points in r²SCAN, HSE06, DD-PBE0, HISS, with the search for lower states, in our DFT code, 3 runs (169 atoms): 42 to 57 s each on one H100."]}